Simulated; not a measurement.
{"formula": "BaMnIrP2", "space_group": "I-4m2", "property": "altermagnetism and spin splitting", "method": {"name": "r²SCAN", "program": "dft", "known_error": "Its classing of a given order agreed with a second analysis for all 137 antiferromagnets in our tests, so it is as sure as the calculated order and structure."}, "notes": ["In the calculated order, spins are opposed in all of the Mn–Mn pairs at 3.98 Å and in none at 5.62 Å. The real crystal's pattern can be another.", "The values leave out spin–orbit coupling.", "The remaining notes are on the crystal's structure and ground state.", "r²SCAN can give a metal moments that are too large, or that the real one lacks, and can choose the wrong order."], "values": {"is_altermagnet": false, "largest_spin_moment_within_a_sphere_μB": 2.97}, "structure": {"cell": {"a": 3.975, "c": 12.633}, "sites": [["Ba", "2a", 0, 0, 0], ["Mn", "2c", 0, 0.5, 0.25], ["Ir", "2d", 0, 0.5, 0.75], ["P", "4e", 0, 0, 0.3493]], "relaxed_in": "r²SCAN", "starting_structure": "a calculated one from the Open Quantum Materials Database"}, "ground_state": {"method": "r²SCAN", "program": "dft", "energy_above_hull_meV_per_atom": 70, "magnetic_order": "antiferromagnetic"}, "notes_on_the_results": {"notes": ["It isn't an altermagnet, since a translation takes one spin's atoms to the other's, which makes the two spins' bands the same at every k-point. None of the orders that were searched is one."]}}